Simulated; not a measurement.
{"formula": "Lu2CrH6", "space_group": "Fm-3m", "property": "Bader charges", "method": {"name": "r²SCAN, with Bader's analysis of the density", "program": "our DFT code", "known_error": "In our tests on over 100 crystals, our DFT code's and VASP's mean charges of an element differed by 0.01 e in the median, and by about 0.3 e at most, in perchlorates, where our DFT code's match a calculation with all the electrons."}, "notes": ["A Bader charge is not an oxidation state: in a salt it's usually smaller, and in an alloy it also counts how the atoms share the space.", "Our own script averages the atoms' charges, and gives any maximum of the density on a bond between two like atoms of a non-metal or metalloid to those atoms.", "The remaining notes are on the crystal's structure and ground state.", "r²SCAN puts the magnetic metals Cr, Fe and Co too low in energy beside many of their compounds, so this crystal's energy above the hull may be too high."], "structure": {"cell": {"a": 6.793}, "sites": [["Lu", "8c", 0.25, 0.25, 0.25], ["Cr", "4a", 0, 0, 0], ["H", "24e", 0.2501, 0, 0]], "relaxed_in": "r²SCAN", "starting_structure": "a calculated one from the Alexandria database"}, "values": {"mean_charges_e": {"Lu": 1.78, "Cr": 0.31, "H": -0.64}, "mean_basin_volumes_Å3": {"Lu": 13.5, "Cr": 11.2, "H": 6.7}}, "ground_state": {"method": "r²SCAN", "program": "our DFT code", "energy_above_hull_meV_per_atom": 69, "magnetic_order": "none"}, "notes_on_the_results": {"notes": ["The remaining notes are on the crystal's structure and ground state.", "At its size, the gap in r²SCAN is typically 20 to 40% too narrow, by our tests, and can be under half the real one."]}, "run_times": {"this_property": ["Our DFT code, r²SCAN single point with Bader charges (9 atoms, 8×8×8 k-mesh): 14 s on 4 vCPUs (Intel Xeon)."]}}